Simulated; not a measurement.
{"film": "Mo", "face": "Mo(110)", "precursor": "MoO2F2", "co_reactants": ["CH3CH(CH3)OH"], "about": "A calculated cycle of thermal atomic layer deposition (ALD), in growth on one face of the film itself, so it says nothing of nucleation on another material. Its values are calculated, and use a measurement only where they say so. The precursor and the process may never have been tried, and volatility wasn't calculated. * marks an adsorbed species, (g) a gas and (s) a solid. Formulas show which atoms are joined, and no multiple bonds.", "caveat": "In rev-vdW-DF2's tests of this slab with Cl, CO and an adatom, a finer k-mesh than the energies' moved an energy of adsorption by up to 0.03 eV (1.5%), a wider cell (where the site was the same) by 0.02 eV (0.8%), and more held layers by 0.02 eV (0.9%), where the percentages are of those energies' mean size.", "series": ["Thermal ALD on Mo(110) with CH3CH(CH3)OH, in which the metal's precursor changes", "Thermal ALD on Mo(110) from MoO2F2, in which the co-reactant changes", "Thermal ALD from MoO2F2 and CH3CH(CH3)OH, in which the film or its face changes"], "conditions": "MoO2F2 at 10 Pa for 2 s, then CH3CH(CH3)OH at 100 Pa for 10 s, each followed by 5 s in vacuum.", "method": {"slab": "The slab was cut from the crystal at rev-vdW-DF2's lattice (a = 3.149 Å), and is 6.7 Å thick, with its lowest 50% of atoms held.", "dft": "Plane-wave PAW DFT in our DFT code. Each adsorbed fragment and each step was calculated alone on a slab about 11 to 14 Å wide. Learned potentials proposed poses and paths, and rev-vdW-DF2 gave the structures and the adsorbates' harmonic vibrations. r²SCAN+rVV10, optB88-vdW and RPBE are single points on those. optB88-vdW is close kin to rev-vdW-DF2, so their agreement shows little. RPBE has no dispersion, and can leave a molecule unbound on those structures, which acts as a false barrier to its landing, so its kinetics means little for bulky precursors.", "network": "The steps were listed by rule: the loss of each ligand, the scissions of small fragments, chosen transfers of H and of ligands, and the ways to volatile products. A step outside that list may be faster. A metal complex or silane that any of our cycles doses is taken only in the pose in which it lands, even where a step makes it on the face. Some have a form that is lower by 0.2 to about 2 eV, so such a step can be far too slow. A larger ligand breaks down only by the one or two routes that a rough search with the learned potential PET-MAD found easiest, and takes H in one order. That choice matters: for one Ru precursor, adding other cycles' carbon fragments cut the growth 7 to 600 times, and the precursor's own deposition thousands of times.", "rates": "Harmonic transition-state theory, on the adsorbates' own modes less a saddle's lowest, with those under 50 cm⁻¹ raised to that, and ideal gases with their full entropy. There's no tunnelling, and equivalent paths count once. Diffusion and a molecule's landing in its adsorbed state are assumed to have no barrier. An atom joins or leaves a solid, with no barrier, as a bare adatom. On a flat face a lone one usually lies well above the solid, so the last ligand may leave more easily at a real step or island. A metal atom can also do so with one of the face's O, as at a kink, and in a further run with one halogen. Either can give etching, which may or may not be real. Where DFT's layers of a compound film's own elements, or of Al or Zn, gather into islands, atoms also pass straight between those and the solids, which can speed etching as well as growth, though a step's values are a lone adatom's. Other atoms first have to leave theirs.", "simulation": "Our own mean-field rate equations, with 15 sites a nm² and nothing fitted to measurements, ran from the clean face for up to 100 cycles. Residues can go on building up for thousands, so even a growth that isn't marked as still changing may later fall, or stop. By-products never return, one with a metal, Si or B but no C or H leaves no faster than its vapour pressure in that functional allows (where it isn't also a reactant, and the calculated solids and 100 Pa of O2 can make it up; RPBE's is often many powers of ten above the others', and can give false etching), and the face keeps its structure. In a cycle, residues stay on top and block the face, and a solid that their chemical potentials favour is only noted. The precursor was also run by itself, on the steps that all its cycles on this face share, and once more with its metal's carbides, nitrides, oxides and phosphides free to grow and one atomic layer of the film within reach. Any carbon of its own can also become graphite, with no barrier, in a third such run, and in no other. In those three its own O, and its N except on a nitride, are crowded as its other fragments are. No other solid has a surface of its own, so the model can miss the growth of an oxide that ends a real window. The cycles ended sooner only where they repeated exactly, or were very slow to integrate. Any others are marked as still changing if their deposit varied by over 5% plus 0.005 atoms a nm² in the last 30, unless they swing. A swing's mean can depend on the time steps. Bare foreign adatoms that are under 1e-20 a site name no solid, unless the face also holds islands of them, or bare carbon chains.", "crowding": "A fragment's binding weakens as in DFT's layers of it, or of one with the same two or more atoms other than H, and steeply beyond the densest, which a small cell can make too sharp for a large ligand. Any other, and NH3, is raised by the layer's spreading pressure times its van der Waals footprint, and if it's volatile by at most its binding. Any attraction in DFT's layers is left out, unless single atoms gather into islands. A gas with a calculated vapour pressure counts as volatile above 1e-4 Pa, a sharp switch that can itself start or stop the growth. Only this cycle's own layers lend their curves, so another cycle on this face may crowd the same fragment differently. A molecule that may lie on top of the layer takes almost no room, so one that evaporates slowly can pile up past a layer. A metal complex's saddle is raised as its reactants are, and any other by the mean of its two sides. There are no hydrogen bonds between unlike species, so NH3 and H2O are hindered too much. In 5678 of our rev-vdW-DF2 calculations of a fragment or a saddle in a layer of another, made after this rule was chosen, the mean rise was 0.52 eV, and 0.80 eV by this rule, whose mean error was 0.50 eV (77% of the rises' mean size). 40% of those layers were of O, CO, Cl or F, and 75% on pure metals. A full layer can jam, since a step's products need their whole size in it, which can give a false lack of growth. Growth can be very sensitive to those sizes: making one residue 7% smaller cut one cycle's a hundredfold, and giving fragments that differ only in H their own sizes, in place of one, moved some onsets by over 200 K, in several functionals alike. The model also assumes that H crowds only H, that bare metal atoms crowd only each other, that a co-reactant's own O, N, halogen, Si, B, Al or Zn species crowd only each other (but for O beside a halide or oxide precursor), and that all the rest crowd each other. In DFT's layers those groups do crowd each other. The assumption stands in for a real layer's defects and for reactions on top of it, so the groups' amounts can add up to more than a real face holds. One further run has a single group. Where a layer was calculated in two cells, and its lone fragment binds more strongly in the wider one than in the narrower, that gain is left out, as is any smaller repulsion."}, "checks_against_measurements": ["This model missed our pass mark against published processes (70% of each outcome right, and temperatures within 50 K, better than guessing their median and 75% in order). So did an earlier version, whose cases guided its changes. It ran at its own doses, on flat faces, and is fitted to no case, but wasn't built blind to any. Growth counted, self-limited or not, at any temperature that the paper tried, unless one foreign solid stayed favoured. The figures are rev-vdW-DF2's. Its new cases are too few for a pass. Of 6 processes that grew the metal, it grew it in 3, but all of those are just old cases with one more dose. In 6 that grew an oxide or a nitride, it grew no metal, but nothing else either. For 7 precursors, its temperatures of decomposition were a mean 219 K from the published ones (42% of the absolute temperature; +162 K with its sign), or 120 K (23%; +40 K) if their carbon can become graphite, against 85 K for guessing their median. Many of the published ones are only upper bounds, and one is disputed. On the old cases, which are no test of the changes, it grew the metal in 19 of the 24 that did (RPBE in 4, and rev-vdW-DF2 in 2 if every adsorbate crowds every other), and wrongly in 3 of the 11 that didn't. It was off by 78 K (16%; +58 K) in 18 lowest reported temperatures of growth, against 47 K for guessing, and by 267 K (50%; +255 K) in 8 of decomposition, or 126 K (24%; +37 K) with graphite, against 86 K. Temperatures outside 50 to 650 °C count as those ends, and without graphite 9 of the 15 precursors didn't decompose below 650 °C. Most of the processes that grew the metal burn the ligands of Ru, Rh or Ir, and none confirms the model's growth from a chloride, or of a silicide or an aluminide.", "Against the tabulated enthalpies of 26 whole reactions of 12 precursors (halides, carbonyls and RuO₄), for each molecule of precursor, the mean absolute error was 1.57 eV (47% of the mean size) in rev-vdW-DF2, 1.59 (47%) in r²SCAN+rVV10, 1.94 (57%) in optB88-vdW and 1.76 (52%) in RPBE. Every one was too far uphill in every method, so the methods' spread doesn't show this error. VASP repeated three of them in all but RPBE, and was a further 0.05 to 0.36 eV uphill (2% to 13% of the error). In rev-vdW-DF2, 93 differences between them of over 0.3 eV (5.1 on average) were 15% off, and 95% had the right sign. So rev-vdW-DF2 missed our pass mark (0.5 eV and 15%). For 3 that burn two precursors' ligands, the mean absolute error was 5.53 eV (8.9% of the mean size) in rev-vdW-DF2, 4.46 (7.1%) in r²SCAN+rVV10, 5.67 (9.1%) in optB88-vdW and 4.88 (7.8%) in RPBE. So rev-vdW-DF2 missed our pass mark (the same).", "Against 15 barriers of small molecules on Ru, Rh, Ir and NiAl, derived from measurements (three are those of functionals that match molecular beams, one of them RPBE), the mean absolute error was 0.41 eV (46% of the mean size) in rev-vdW-DF2, 0.50 (55%) in r²SCAN+rVV10, 0.35 (39%) in optB88-vdW and 0.16 (18%) in RPBE. On average rev-vdW-DF2 put the 7 from the gas 0.56 eV (77%) too low, the 5 splittings on the surface 0.29 eV (31%) too low and the 3 recombinations 0.28 eV (22%) too high. In rev-vdW-DF2, 29 differences between them of over 0.2 eV (0.87 on average) were 58% off, and 86% had the right sign. So rev-vdW-DF2 missed our pass mark (0.2 eV and 25%, with differences under 50% off and 85% right in sign). RPBE met it. Trends between faces are barely tested. No measured case had a halogen, a precursor or a large ligand, or was on Mo or a silicide.", "Against 9 binding energies of H, O and small molecules on Ru, Rh and Ir, derived from measurements, the mean absolute error was 0.33 eV (29% of the mean size) in rev-vdW-DF2, 0.49 (43%) in r²SCAN+rVV10, 0.33 (29%) in optB88-vdW and 0.29 (25%) in RPBE. In rev-vdW-DF2, all of them were too strong. RPBE's error is mostly that of NH₃ and two alkanes, which it binds too weakly or not at all. In rev-vdW-DF2, 7 differences between them of over 0.2 eV (0.61 on average) were 25% off, and 100% had the right sign. So rev-vdW-DF2 missed our pass mark (0.2 eV and 25%, with differences under 50% off and 85% right in sign). Trends between faces are barely tested. No measured case had a halogen, a precursor or a large ligand, or was on Mo or a compound."], "this_network": {"fragments": 84, "steps": {"with a saddle": 145, "with no saddle on their lowest proposed path": 3, "with an estimated top": 4, "dropped, since a fragment of theirs falls apart by itself": 1}, "layers": 11}, "how_steps_are_given": "Each functional's list is the reaction energy and the barrier (electronic, in eV), and log10 of the rate constant per second at 200, 300 and 400 °C. All are for the bare face, and count from reactants that lie apart, so crowding changes them. A rate is the constant times each reactant's coverage, and a landing's is for one site at its dose's pressure. The bonds and the prefactor are rev-vdW-DF2's, and the prefactor goes with the electronic barrier at 300 °C. The lists of fastest steps rank only scissions, chosen transfers and desorption, and not additions or most other reverse steps, which may be faster.", "cycle": {"simulation": "rev-vdW-DF2's at 400 °C", "outcome": "no growth of Mo, with solid MoO2 favoured", "route": "A closed route for one unit of film, which doesn't run at any useful rate. It's pieced together from the commonest steps in any of that simulation's cycles, with a preference for taking up a co-reactant and for ordinary by-products.", "net": {"reaction": "MoO2F2(g) + 1/3 CH3CH(CH3)OH(g) → Mo(s) + CO2(g) + 1/3 H2O(g) + 2 HF(g)", "electronic energy, and free energy at 200, 300 and 400 °C with each gas at 1 bar, in eV": {"rev-vdW-DF2": [1.7, 0.44, 0.19, -0.06], "r²SCAN+rVV10": [1.77, 0.51, 0.26, 0.01], "optB88-vdW": [1.95, 0.69, 0.44, 0.19], "RPBE": [1.87, 0.62, 0.37, 0.12]}, "agreement": "The functionals agree on the sign at 300 °C, where they differ by up to 0.25 eV, or 79% of its mean size.", "by_other_methods": {"about": "Enthalpy at 298 K, partly from measurement. The gases and the solid's free atoms are in each method, in Gaussians, with rev-vdW-DF2's vibrations. The atoms condense by their elements' measured enthalpies of sublimation (CRC Handbook, 2000), and a compound forms from its elements in rev-vdW-DF2. It has no spin–orbit coupling, whose lowering of a heavy atom would put deposition further downhill. No rate or simulation uses it. Against the tabulated enthalpies of 12 reductions of gaseous halides and oxides by H₂, the mean absolute error was 0.46 eV (20% of the mean size) in ωB97M-V, 0.55 (23%) in ωB97M(2) and 0.35 (15%) in CCSD(T). So ωB97M-V missed our pass mark (0.5 eV and 15%). On the 26 reactions by which the slabs' methods were checked, the mean absolute error was 0.72 eV (21% of the mean size) in ωB97M-V, 0.85 (25%) in ωB97M(2) and 0.32 (9.4%) in CCSD(T). On the 3 that burn ligands, the mean absolute error was 1.68 eV (2.7% of the mean size) in ωB97M-V, 1.68 (2.7%) in ωB97M(2) and 0.32 (2.1%) in CCSD(T) (on the 1 that gave a value). No scored case had Rh or Ir.", "enthalpy_at_25_°C_eV": {"CCSD(T)": 0.23, "ωB97M-V": -0.04, "ωB97M(2)": 0.74}}}, "doses": [{"dose": "MoO2F2", "sum": "MoO2F2(g) → Mo(s) + 2 F* + 2 O*", "steps": [{"step": "MoO2F2(g) → MoO2F2*", "rev-vdW-DF2": [-4.05, 0.0, 3.8, 3.8, 3.7], "r²SCAN+rVV10": [-4.54, 0.0, 3.8, 3.8, 3.7], "optB88-vdW": [-4.08, 0.0, 3.8, 3.8, 3.7], "RPBE": [-2.51, 0.0, 3.8, 3.8, 3.7]}, {"step": "MoO2F2* → MoO2F* + F*", "rev-vdW-DF2": [-0.27, 0.45, 8.3, 9.2, 9.7], "r²SCAN+rVV10": [-0.36, 0.43, 8.5, 9.3, 9.9], "optB88-vdW": [-0.27, 0.42, 8.7, 9.4, 10.0], "RPBE": [-0.16, 0.48, 8.0, 8.9, 9.5], "bonds_at_the_saddle": "Mo–F 2.96 Å", "log10_prefactor": 13.1}, {"step": "MoO2F* → MoOF* + O*", "rev-vdW-DF2": [-0.43, 0.25, 10.0, 10.4, 10.8], "r²SCAN+rVV10": [-0.43, 0.22, 10.3, 10.7, 11.0], "optB88-vdW": [-0.46, 0.22, 10.3, 10.7, 11.0], "RPBE": [-0.49, 0.2, 10.5, 10.9, 11.1], "bonds_at_the_saddle": "Mo–O 2.97 Å", "log10_prefactor": 12.6}, {"step": "MoOF* → MoF* + O*", "rev-vdW-DF2": [-0.1, 0.67, 5.5, 6.8, 7.6], "r²SCAN+rVV10": [-0.15, 0.67, 5.6, 6.8, 7.7], "optB88-vdW": [-0.11, 0.65, 5.8, 7.0, 7.9], "RPBE": [-0.21, 0.56, 6.7, 7.7, 8.5], "bonds_at_the_saddle": "Mo–O 3.62 Å", "log10_prefactor": 12.7}, {"step": "MoF* → Mo* + F*", "rev-vdW-DF2": [0.16, 0.58, 6.5, 7.6, 8.3], "r²SCAN+rVV10": [0.12, 0.62, 6.1, 7.2, 8.0], "optB88-vdW": [0.13, 0.55, 6.8, 7.8, 8.5], "RPBE": [0.41, 0.72, 5.0, 6.3, 7.3], "bonds_at_the_saddle": "Mo–F 2.80 Å", "log10_prefactor": 12.7}, {"step": "Mo* → Mo(s)", "reaction_energy_eV": {"rev-vdW-DF2": -1.12, "r²SCAN+rVV10": -1.18, "optB88-vdW": -1.03, "RPBE": -0.99}}]}, {"dose": "CH3CH(CH3)OH", "sum": "1/3 CH3CH(CH3)OH(g) + 2 F* + 2 O* → CO2(g) + 1/3 H2O(g) + 2 HF(g)", "steps": [{"step": "CH3CH(CH3)OH(g) → CH3CH(CH3)OH*", "times": "1/3", "rev-vdW-DF2": [-1.03, 0.0, 5.0, 5.0, 4.9], "r²SCAN+rVV10": [-1.19, 0.0, 5.0, 5.0, 4.9], "optB88-vdW": [-1.08, 0.0, 5.0, 5.0, 4.9], "RPBE": [-0.13, 0.0, 2.0, 1.9, 1.9]}, {"step": "CH3CH(CH3)OH* → CH3CH(CH3)O* + H*", "times": "1/3", "rev-vdW-DF2": [-1.58, 0.28, 11.7, 12.0, 12.1], "r²SCAN+rVV10": [-1.7, 0.29, 11.6, 11.9, 12.1], "optB88-vdW": [-1.6, 0.3, 11.5, 11.8, 12.0], "RPBE": [-1.34, 0.37, 10.8, 11.2, 11.5], "bonds_at_the_saddle": "O–H 1.18 Å", "log10_prefactor": 14.4}, {"step": "CH3CH(CH3)O* → CH3C(CH3)O* + H*", "times": "1/3", "rev-vdW-DF2": [0.02, 0.81, 5.9, 7.1, 8.0], "r²SCAN+rVV10": [-0.02, 0.83, 5.6, 6.9, 7.8], "optB88-vdW": [0.09, 0.9, 4.9, 6.2, 7.3], "RPBE": [0.21, 0.97, 4.2, 5.7, 6.8], "bonds_at_the_saddle": "C–H 1.57 Å", "log10_prefactor": 14.2}, {"step": "CH3C(CH3)O* → CH3C(CH2)O* + H*", "times": "1/3", "rev-vdW-DF2": [-0.67, 0.42, 9.6, 10.1, 10.6], "r²SCAN+rVV10": [-0.73, 0.42, 9.6, 10.2, 10.6], "optB88-vdW": [-0.57, 0.51, 8.6, 9.4, 9.9], "RPBE": [-0.56, 0.51, 8.6, 9.4, 9.9], "bonds_at_the_saddle": "C–H 1.50 Å", "log10_prefactor": 13.9}, {"step": "CH3C(CH2)O* → CH3C(CH)O* + H*", "times": "1/3", "rev-vdW-DF2": [-0.43, 0.44, 9.6, 10.2, 10.7], "r²SCAN+rVV10": [-0.52, 0.46, 9.3, 10.0, 10.5], "optB88-vdW": [-0.38, 0.47, 9.2, 10.0, 10.5], "RPBE": [-0.38, 0.47, 9.3, 10.0, 10.5], "bonds_at_the_saddle": "C–H 1.56 Å", "log10_prefactor": 14.1}, {"step": "CH3C(CH)O* → CH3C(C)O* + H*", "times": "1/3", "rev-vdW-DF2": [-0.32, 0.7, 6.7, 7.8, 8.6], "r²SCAN+rVV10": [-0.37, 0.74, 6.2, 7.5, 8.3], "optB88-vdW": [-0.32, 0.73, 6.4, 7.6, 8.5], "RPBE": [-0.32, 0.69, 6.8, 7.9, 8.7], "bonds_at_the_saddle": "C–H 1.56 Å", "log10_prefactor": 14.0}, {"step": "CH3C(C)O* → CH2C(C)O* + H*", "times": "1/3", "rev-vdW-DF2": [-0.24, 0.56, 8.0, 8.8, 9.4], "r²SCAN+rVV10": [-0.32, 0.56, 8.1, 8.9, 9.4], "optB88-vdW": [-0.2, 0.65, 7.1, 8.0, 8.7], "RPBE": [-0.05, 0.74, 6.1, 7.2, 8.0], "bonds_at_the_saddle": "C–H 1.51 Å", "log10_prefactor": 13.8}, {"step": "CH2C(C)O* → CHC(C)O* + H*", "times": "1/3", "rev-vdW-DF2": [0.09, 1.0, 4.0, 5.5, 6.7], "r²SCAN+rVV10": [0.02, 1.05, 3.5, 5.2, 6.3], "optB88-vdW": [0.2, 1.1, 2.9, 4.6, 5.9], "RPBE": [0.22, 1.14, 2.5, 4.4, 5.6], "bonds_at_the_saddle": "C–H 1.67 Å", "log10_prefactor": 14.4}, {"step": "CHC(C)O* → CCO* + CH*", "times": "1/3", "rev-vdW-DF2": [-0.78, 0.52, 7.9, 8.9, 9.5], "r²SCAN+rVV10": [-0.86, 0.51, 8.0, 8.9, 9.6], "optB88-vdW": [-0.8, 0.52, 7.9, 8.8, 9.5], "RPBE": [-0.98, 0.49, 8.2, 9.1, 9.7], "bonds_at_the_saddle": "C–C 1.98 Å", "log10_prefactor": 13.4}, {"step": "CCO* → CO* + C*", "times": "1/3", "rev-vdW-DF2": [-0.3, 0.84, 4.9, 6.4, 7.5], "r²SCAN+rVV10": [-0.37, 0.89, 4.4, 6.1, 7.2], "optB88-vdW": [-0.3, 0.79, 5.4, 6.9, 7.9], "RPBE": [-0.23, 0.64, 7.0, 8.2, 9.1], "bonds_at_the_saddle": "C–C 1.78 Å", "log10_prefactor": 13.9}, {"step": "CH* → C* + H*", "times": "1/3", "rev-vdW-DF2": [-0.01, 1.11, 2.3, 4.2, 5.5], "r²SCAN+rVV10": [-0.03, 1.18, 1.5, 3.5, 4.9], "optB88-vdW": [0.04, 1.17, 1.6, 3.6, 5.0], "RPBE": [0.16, 1.24, 0.9, 3.0, 4.5], "bonds_at_the_saddle": "C–H 1.53 Å", "log10_prefactor": 13.9}, {"step": "F* + H* → HF*", "times": "2", "rev-vdW-DF2": [1.68, 1.78, -4.8, -1.6, 0.7], "r²SCAN+rVV10": [1.88, 1.99, -7.1, -3.4, -0.9], "optB88-vdW": [1.73, 1.84, -5.5, -2.2, 0.2], "RPBE": [1.46, 1.62, -3.2, -0.2, 1.9], "bonds_at_the_saddle": "F–H 1.16 Å", "log10_prefactor": 14.1}, {"step": "HF* → HF(g)", "times": "2", "rev-vdW-DF2": [0.32, 0.32, 10.9, 11.4, 11.7], "r²SCAN+rVV10": [0.41, 0.41, 9.9, 10.6, 11.0], "optB88-vdW": [0.32, 0.32, 10.8, 11.3, 11.6], "RPBE": [0.05, 0.05, 13.0, 13.1, 13.1], "log10_prefactor": 14.2}, {"step": "C* + O* → CO*", "times": "2/3", "rev-vdW-DF2": [1.73, 2.56, -13.8, -9.0, -5.7], "r²SCAN+rVV10": [1.88, 2.79, -16.1, -11.0, -7.4], "optB88-vdW": [1.71, 2.54, -13.5, -8.8, -5.5], "RPBE": [1.4, 2.42, -12.3, -7.8, -4.7], "bonds_at_the_saddle": "C–O 1.88 Å", "log10_prefactor": 13.5}, {"step": "CO* + O* → CO2*", "rev-vdW-DF2": [1.47, 1.74, -5.9, -2.7, -0.4], "r²SCAN+rVV10": [1.56, 1.86, -7.2, -3.8, -1.3], "optB88-vdW": [1.51, 1.76, -6.1, -2.8, -0.5], "RPBE": [1.58, 1.77, -6.2, -2.9, -0.6], "bonds_at_the_saddle": "C–O 1.66 Å", "log10_prefactor": 12.6}, {"step": "CO2* → CO2(g)", "rev-vdW-DF2": [1.55, 1.55, 0.1, 3.0, 5.0], "r²SCAN+rVV10": [1.77, 1.77, -2.2, 1.0, 3.3], "optB88-vdW": [1.54, 1.54, 0.2, 3.1, 5.1], "RPBE": [0.58, 0.58, 10.5, 11.6, 12.3], "log10_prefactor": 16.7}, {"step": "H* + O* → OH*", "times": "2/3", "rev-vdW-DF2": [1.12, 1.76, -4.9, -1.6, 0.7], "r²SCAN+rVV10": [1.17, 1.86, -5.9, -2.5, 0.0], "optB88-vdW": [1.12, 1.82, -5.4, -2.1, 0.3], "RPBE": [1.11, 1.74, -4.6, -1.4, 0.8], "bonds_at_the_saddle": "O–H 1.16 Å", "log10_prefactor": 13.9}, {"step": "2 OH* → H2O* + O*", "times": "1/3", "rev-vdW-DF2": [0.32, 0.55, 8.0, 8.9, 9.5], "r²SCAN+rVV10": [0.41, 0.61, 7.4, 8.4, 9.1], "optB88-vdW": [0.34, 0.58, 7.7, 8.6, 9.2], "RPBE": [0.06, 0.52, 8.4, 9.2, 9.7], "bonds_at_the_saddle": "O–H 1.19 Å, H–O 1.23 Å", "log10_prefactor": 13.7}, {"step": "H2O* → H2O(g)", "times": "1/3", "rev-vdW-DF2": [0.68, 0.68, 8.4, 9.4, 10.2], "r²SCAN+rVV10": [0.79, 0.79, 7.2, 8.5, 9.3], "optB88-vdW": [0.69, 0.69, 8.3, 9.4, 10.1], "RPBE": [0.29, 0.29, 12.5, 12.9, 13.1], "log10_prefactor": 15.4}]}]}, "competing_reactions": {"fastest_steps_of_each_reactant_and_ligand": {"MoO2F2*": [{"step": "MoO2F2* → MoOF2* + O*, with no saddle by assumption", "note": "Many starts of MoO2F2* fell apart as they relaxed on the learned potential PET-MAD, so the simulation lets it split and rejoin with no saddle, beside any path that has one. DFT didn't test that.", "reaction_energy_eV": {"rev-vdW-DF2": -0.38, "r²SCAN+rVV10": -0.44, "optB88-vdW": -0.4, "RPBE": -0.38}}, {"step": "MoO2F2* → MoOF2* + O*", "rev-vdW-DF2": [-0.38, 0.22, 10.5, 10.9, 11.2], "r²SCAN+rVV10": [-0.44, 0.19, 10.8, 11.2, 11.4], "optB88-vdW": [-0.4, 0.18, 10.9, 11.2, 11.4], "RPBE": [-0.38, 0.19, 10.8, 11.2, 11.4], "bonds_at_the_saddle": "Mo–O 2.65 Å", "log10_prefactor": 12.8}, {"step": "MoO2F2* → MoO2F* + F*", "values": "as above"}, {"step": "MoO2F2* → MoO2F2(g)", "rev-vdW-DF2": [4.05, 4.05, -24.8, -17.4, -12.2], "r²SCAN+rVV10": [4.54, 4.54, -30.0, -21.7, -15.9], "optB88-vdW": [4.08, 4.08, -25.1, -17.6, -12.4], "RPBE": [2.51, 2.51, -8.3, -3.8, -0.7], "log10_prefactor": 18.3}], "CH3CH(CH3)OH*": [{"step": "CH3CH(CH3)OH* → CH3CH(CH3)O* + H*", "values": "as above"}, {"step": "CH3CH(CH3)OH* → CH3CH(CH3)OH(g)", "rev-vdW-DF2": [1.03, 1.03, 6.5, 8.3, 9.5], "r²SCAN+rVV10": [1.19, 1.19, 4.8, 6.8, 8.2], "optB88-vdW": [1.08, 1.08, 5.9, 7.8, 9.1], "RPBE": [0.13, 0.13, 13.0, 13.1, 13.1], "log10_prefactor": 17.3}, {"step": "CH3CH(CH3)OH* → CH3CH(CH2)OH* + H*", "rev-vdW-DF2": [-0.52, 0.69, 6.6, 7.6, 8.3], "r²SCAN+rVV10": [-0.64, 0.69, 6.6, 7.6, 8.3], "optB88-vdW": [-0.44, 0.77, 5.8, 6.9, 7.7], "RPBE": [-0.16, 0.97, 3.6, 5.1, 6.2], "bonds_at_the_saddle": "C–H 1.54 Å", "log10_prefactor": 13.7}]}, "the_precursor_alone": {"about": "One dose and purge of the precursor on the clean face at 400 °C, in rev-vdW-DF2's simulation.", "gases_given_off_less_taken_up_per_nm2": {"MoO2F2(g)": -9.6, "MoOF4(g)": 4.5, "MoOF3(g)": 0.37, "MoF5(g)": 0.014}, "left_on_each_nm2": {"O*": 14}, "doubt": "For its gases to leave at 400 °C, the model's crowding has to weaken their binding: MoOF4's by at least 1.1 eV and MoOF3's by at least 1.5 eV. On a real face they may stay, or react in another way.", "one_of_its_routes": "MoO2F2(g) → 1/2 Mo(s) + 1/2 MoOF4(g) + 3/2 O*", "steps": [{"step": "MoO2F2(g) → MoO2F2*", "values": "as above"}, {"step": "MoO2F2* → MoOF2* + O*, with no saddle by assumption", "values": "as above"}, {"step": "MoOF2* → MoF2* + O*", "times": "1/2", "rev-vdW-DF2": [-0.71, 0.24, 9.9, 10.3, 10.6], "r²SCAN+rVV10": [-0.76, 0.24, 9.9, 10.4, 10.7], "optB88-vdW": [-0.73, 0.22, 10.1, 10.5, 10.8], "RPBE": [-0.63, 0.23, 10.0, 10.4, 10.7], "bonds_at_the_saddle": "Mo–O 2.72 Å", "log10_prefactor": 12.4}, {"step": "MoF2* → MoF* + F*", "times": "1/2", "rev-vdW-DF2": [0.3, 0.93, 4.0, 5.7, 6.9], "r²SCAN+rVV10": [0.25, 0.94, 3.9, 5.6, 6.8], "optB88-vdW": [0.3, 0.93, 4.0, 5.7, 7.0], "RPBE": [0.15, 0.79, 5.5, 6.9, 8.0], "bonds_at_the_saddle": "Mo–F 2.29 Å", "log10_prefactor": 13.9}, {"step": "MoF* → Mo* + F*", "times": "1/2", "values": "as above"}, {"step": "MoOF2* + F* → MoOF3*", "times": "1/2", "rev-vdW-DF2": [0.16, 0.6, 5.6, 6.7, 7.5], "r²SCAN+rVV10": [0.23, 0.61, 5.5, 6.6, 7.5], "optB88-vdW": [0.16, 0.58, 5.9, 6.9, 7.7], "RPBE": [0.0, 0.64, 5.2, 6.4, 7.2], "bonds_at_the_saddle": "Mo–F 2.38 Å", "log10_prefactor": 12.0}, {"step": "MoOF3* + F* → MoOF4*, with no saddle by assumption", "times": "1/2", "note": "Many starts of MoOF4* fell apart as they relaxed on the learned potential PET-MAD, so the simulation lets it split and rejoin with no saddle, beside any path that has one. DFT didn't test that.", "reaction_energy_eV": {"rev-vdW-DF2": 0.59, "r²SCAN+rVV10": 0.57, "optB88-vdW": 0.61, "RPBE": 0.79}}, {"step": "MoOF4* → MoOF4(g)", "times": "1/2", "rev-vdW-DF2": [3.61, 3.61, -20.1, -13.5, -8.9], "r²SCAN+rVV10": [4.19, 4.19, -26.3, -18.6, -13.3], "optB88-vdW": [3.7, 3.7, -21.1, -14.4, -9.7], "RPBE": [2.01, 2.01, -3.1, 0.5, 3.0], "log10_prefactor": 18.2}, {"step": "Mo* → Mo(s)", "times": "1/2", "values": "as above"}]}, "by_thermodynamics": {"about": "Each reactant's most favourable overall reaction by itself or with the film, whatever its rate, among the calculated solids and this network's gases, by rev-vdW-DF2's free energy at 300 °C.", "MoO2F2": {"reaction": "1/4 Mo(s) + MoO2F2(g) → 3/4 MoO2(s) + 1/2 MoOF4(g)", "electronic energy, and free energy at 200, 300 and 400 °C with each gas at 1 bar, in eV": {"rev-vdW-DF2": [-1.27, -0.66, -0.54, -0.43], "r²SCAN+rVV10": [-1.52, -0.92, -0.8, -0.68], "optB88-vdW": [-1.39, -0.78, -0.66, -0.55], "RPBE": [-0.26, 0.34, 0.46, 0.58]}, "agreement": "The functionals disagree on the sign at 300 °C, where they differ by up to 1.26 eV, or 205% of its mean size."}, "CH3CH(CH3)OH": {"reaction": "13/2 Mo(s) + CH3CH(CH3)OH(g) → 3 Mo2C(s) + 1/2 MoO2(s) + 4 H2(g)", "electronic energy, and free energy at 200, 300 and 400 °C with each gas at 1 bar, in eV": {"rev-vdW-DF2": [-1.43, -3.79, -4.09, -4.41], "r²SCAN+rVV10": [-0.98, -3.34, -3.64, -3.96], "optB88-vdW": [-1.47, -3.83, -4.13, -4.45], "RPBE": [-0.16, -2.52, -2.82, -3.14]}, "agreement": "The functionals agree on the sign at 300 °C, where they differ by up to 1.31 eV, or 36% of its mean size."}}, "decomposition_in_the_gas": {"method": "Single points in Gaussian bases in our DFT code, on PBE0-D3(BJ) structures, for the single steps that a search with the learned potential OrbMol-v2 found likeliest. Saddles have transition-state theory's rates, and bonds that break without one a ceiling, from rejoining at every collision. The rates are for 10 Pa of the vapour in 100 Pa of N2, and are forward ones alone, so less is lost where the products rejoin. Surfaces, chains and routes of several steps aren't counted, and can be far faster. Against 5 measured rates of silanes' and aluminium alkyls' eliminations at high pressure, the rates were off by a mean factor of 18.1 in ωB97M-V, 19.8 in PBE0-D3(BJ) and 86.0 in r²SCAN-D4. As free-energy barriers, in ωB97M-V, 8 differences between them of over 0.2 eV (0.68 on average) were 29% off, and 100% had the right sign. So ωB97M-V missed our pass mark (tenfold, with differences under 50% off and 85% right in sign). No transition metal's rate was checked, nor the slowing at low pressure. These rates aren't in the simulation.", "MoO2F2": {"fastest_at_400_°C": "MoO2F2 → MoO2F + F", "log10 of a ceiling on the calculated channels' forward rate per second at 200, 300 and 400 °C": {"ωB97M-V": [-42.4, -32.4, -25.4], "PBE0-D3(BJ)": [-42.2, -32.2, -25.2], "r²SCAN-D4": [-44.9, -34.4, -27.0], "ωB97M(2)": [-42.9, -32.7, -25.7], "CCSD(T)": [-42.1, -32.1, -25.1]}}, "CH3CH(CH3)OH": {"fastest_at_400_°C": "CH3CH(CH3)OH → CH3CHCH2 + H2O", "log10 of the calculated channels' forward rate per second at 200, 300 and 400 °C": {"ωB97M-V": [-16.1, -10.9, -7.3], "PBE0-D3(BJ)": [-15.7, -10.5, -6.9], "r²SCAN-D4": [-14.0, -9.2, -5.6], "ωB97M(2)": [-16.6, -11.3, -7.6], "CCSD(T)": [-16.9, -11.6, -7.8]}}}}, "simulated_growth": {"about": "Simulated every 25 °C. Growth is the metal's atoms a nm² in the last cycle, and counts from 0.15. It's unlimited, as in chemical vapour deposition, if it's over 30 or if a dose of the precursor by itself still deposits over a quarter as much after 200 to 1,900 s of it, on the shared steps, which lack any traps or routes that this cycle's add. That deposit may then still be changing, by tenfold or more. What one reactant deposits otherwise is named at about that share, and etching is a net loss of the metal. Such rates assume an endless supply of gas. Self-limited growth needn't be saturated, since the cycle may clear the residues that stop a reactant by itself. A window is where growth is self-limited, the metal's share of the deposit is within 9 at.% of the film's, the precursor doesn't go on depositing with its residues, and no foreign solid is named. One is named only if it's favoured at the end of every dose (in unlimited growth, of the precursor's), among the elements and the incomplete set of compounds, nearly all binary, that were calculated. The face also has to hold over one atom a nm² of each of its foreign elements, even if only in whole ligands, so a solid may be favoured within a window too. Of several, the one that gains most for each of its atoms is named, though another may be more stable. All four functionals put every checked deposition from a halide, a carbonyl or RuO4 too far uphill, by about half of its enthalpy's mean size, so a lack of growth, or etching, may be false even where they agree.", "doubt": "Near or below the simulated amounts of O*, DFT's layers rebuild the face or react, so their saturation is unsure, and a real face may go on reacting.", "rev-vdW-DF2": {"outcomes": {"50 to 200 °C": "no growth of Mo", "225 to 650 °C": "no growth of Mo, with solid MoO2 favoured"}, "°C": [100, 150, 200, 250, 300, 350, 400], "Mo in a cycle": [0, 0.0089, 0, 0, 0, 0, 0], "Mo from the precursor alone": [0, 0.013, 0, 0, 0, 0, 0], "at_400_°C_where_the_cycles_give_no_growth": {"left_on_each_nm2": {"O*": 14}}}, "r²SCAN+rVV10": {"outcomes": {"50 to 225 °C": "no growth of Mo", "250 to 650 °C": "no growth of Mo, with solid MoO2 favoured"}, "°C": [100, 150, 200, 250, 300, 350, 400], "Mo in a cycle": [0, 0, 0, 0, 0, 0, 0], "Mo from the precursor alone": [0, 0, 0.015, 0, 0, 0, 0], "at_400_°C_where_the_cycles_give_no_growth": {"left_on_each_nm2": {"O*": 14}}}, "optB88-vdW": {"outcomes": {"50 to 175 °C": "no growth of Mo", "200 to 650 °C": "no growth of Mo, with solid MoO2 favoured"}, "°C": [100, 150, 200, 250, 300, 350, 400], "Mo in a cycle": [0, 0.0056, 0, 0, 0, 0, 0], "Mo from the precursor alone": [0, 0.007, 0.0098, 0, 0, 0, 0], "at_400_°C_where_the_cycles_give_no_growth": {"left_on_each_nm2": {"O*": 14}}}, "RPBE": {"outcomes": {"50 to 525 °C": "no growth of Mo", "550 to 650 °C": "etching"}, "°C": [100, 150, 200, 250, 300, 350, 400], "Mo in a cycle": [0, 0, 0, 0, 0, 0, 0], "Mo from the precursor alone": [0.0082, 0, 0, 0, 0, 0, 0], "still_changing_in_the_last_cycle": "50 °C", "at_400_°C_where_the_cycles_give_no_growth": {"left_on_each_nm2": {"O*": 14}}}, "rev-vdW-DF2, if every adsorbate crowds every other": {"50 to 200 °C": "no growth of Mo", "225 to 650 °C": "no growth of Mo, with solid MoO2 favoured"}, "rev-vdW-DF2, if a metal atom can join or leave the film with one halogen, as at a kink": {"50 to 200 °C": "no growth of Mo", "225 to 600 °C": "no growth of Mo, with solid MoO2 favoured", "625 to 650 °C": "no growth of Mo"}}, "one_simulated_cycle": {"about": "Cycle 100 of rev-vdW-DF2's simulation at 400 °C, on each nm². Only the largest amounts are given.", "doses": [{"dose": "MoO2F2", "gases_given_off_less_taken_up": {}, "left_after_its_purge": {"O*": 14}}, {"dose": "CH3CH(CH3)OH", "gases_given_off_less_taken_up": {}, "left_after_its_purge": {"O*": 14}}]}, "simulated_window_up_to_400_°C": {"rev-vdW-DF2": "none", "r²SCAN+rVV10": "none", "optB88-vdW": "none", "RPBE": "none", "agreement": "No functional has one.", "rev-vdW-DF2, if every adsorbate crowds every other": "none", "rev-vdW-DF2, if a metal atom can join or leave the film with one halogen, as at a kink": "none"}}